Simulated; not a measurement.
{"formula": "BaSi7N10", "space_group": "Pc", "property": "effective masses", "method": {"name": "r²SCAN without spin–orbit coupling or phonons, as the bare bands' conductivity masses, averaged over each edge's carriers at 300 K", "program": "The DFT code and BoltzTraP2 26.3.1", "known_error": "In our tests against HSE06 with spin–orbit coupling, r²SCAN's mean masses were 8% off for the electrons of 12 semiconductors and 13% off for the holes of nine, which were mostly too light."}, "notes": ["A carrier's mass is the harmonic mean over directions.", "The distance to the next band is the least at one k-point, among the states within 0.1 eV of the edge.", "Coordinates of k are in the reciprocal axes of the conventional cell.", "The remaining notes are on the crystal's structure and ground state.", "The gap in r²SCAN is typically 20 to 30% too narrow, by our tests."], "structure": {"cell": {"a": 6.872, "b": 6.718, "c": 9.626, "beta": 106.22}, "sites": [["Ba", "2a", 0.0003, 0.0946, 0.0009], ["Si", "2a", 0.1103, 0.3759, 0.3648], ["Si", "2a", 0.2932, 0.3654, 0.6798], ["Si", "2a", 0.4202, 0.0269, 0.3442], ["Si", "2a", 0.476, 0.3713, 0.9851], ["Si", "2a", 0.603, 0.0276, 0.6563], ["Si", "2a", 0.6635, 0.3814, 0.2888], ["Si", "2a", 0.8508, 0.3939, 0.5996], ["N", "2a", 0.0718, 0.3884, 0.5407], ["N", "2a", 0.2154, 0.159, 0.3417], ["N", "2a", 0.2559, 0.4156, 0.8487], ["N", "2a", 0.3914, 0.1325, 0.6964], ["N", "2a", 0.4615, 0.4628, 0.1487], ["N", "2a", 0.5138, 0.1171, 0.0003], ["N", "2a", 0.6379, 0.1307, 0.3071], ["N", "2a", 0.6744, 0.4997, 0.9486], ["N", "2a", 0.801, 0.1677, 0.6546], ["N", "2a", 0.881, 0.4223, 0.2352]], "relaxed_in": "r²SCAN", "starting_structure": "a calculated one from the Materials Project"}, "values": {"electron_mass_mₑ": 0.77, "electron_masses_by_direction_mₑ": {"along b": 0.54, "at 8° from a": 0.66, "at 8° from the normal to the ab plane": 1.9}, "electron_density_of_states_mass_mₑ": 0.89, "effective_density_of_conduction_states_at_300_K_per_cm3": 2.1e+19, "conduction_bottom_at": "Γ", "distance_to_the_next_conduction_band_eV": 0.38, "hole_mass_mₑ": 2.7, "hole_masses_by_direction_mₑ": {"at 4° from a": 1.6, "along b": 2.2, "at 4° from the normal to the ab plane": 19}, "hole_density_of_states_mass_mₑ": 3.5, "effective_density_of_valence_states_at_300_K_per_cm3": 1.6e+20, "valence_top_at": "zone-boundary point k = (0.5, 0.5, 0)", "distance_to_the_next_valence_band_eV": 0.0}, "ground_state": {"method": "r²SCAN", "program": "dft", "energy_above_hull_meV_per_atom": 0, "magnetic_order": "none"}, "run_times": {"this_property": ["r²SCAN single point with band energies, 6 runs (36 atoms, 24 k-points): from 16 s (bands at 28 k-points) to 1.9 min (bands at 320 k-points) on 16 vCPUs (AMD EPYC), summing to 7.5 min.", "BoltzTraP2, band interpolation and Boltzmann transport (36 atoms, 6 bands, 562 irreducible k-points): 22 s on 4 vCPUs (AMD EPYC).", "Together these used 2.0 vCPU-hours."]}}